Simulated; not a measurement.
{"formula": "Cm6ReO12", "space_group": "R-3", "property": "band gap", "method": {"name": "HSE06, without phonons or spin–orbit coupling", "program": "dft", "known_error": "We have no test on such magnets, and in our tests on four magnetic dioxides of actinides HSE06 missed the measured gap by 0.3 eV on average."}, "notes": ["Whether the gap is direct is judged in the zone of the magnetic cell, which is twice as large as the crystal's primitive cell and folds its bands.", "Spin–orbit coupling, which is left out, may change this gap.", "The remaining notes are on the crystal's structure and ground state.", "Nearly all the compounds of Cm from which the hull is built are copies of like elements' compounds, so a missing competing phase is likelier than usual.", "The magnetic orders were compared without spin–orbit coupling, which is strong on Re, and can change which is lowest.", "r²SCAN can choose the wrong magnetic order, or give one to a crystal that really has none."], "caution": "The crystal's structure or ground state is in some doubt; see the notes after the results.", "structure": {"cell": {"a": 10.062, "c": 9.592}, "sites": [["Cm", "18f", 0.0463, 0.2566, 0.6462], ["Re", "3a", 0, 0, 0], ["O", "18f", 0.0367, 0.2243, 0.4019], ["O", "18f", 0.0387, 0.1792, 0.8916]], "relaxed_in": "r²SCAN", "starting_structure": "a guess, made by putting other elements into another crystal's structure, with its cell estimated from like compounds, by learned potentials and a fit to DFT's volumes"}, "values": {"band_gap_eV": 1.84, "gap_type": "indirect", "least_direct_gap_eV": 1.88, "band_gap_with_spin_orbit_eV": null}, "ground_state": {"method": "r²SCAN", "program": "dft", "energy_above_hull_meV_per_atom": 5, "band_gap_eV": 0.65, "band_gap_with_spin_orbit_eV": 0.6, "magnetic_order": "antiferromagnetic"}, "notes_on_the_results": {"notes": ["HSE06 with spin–orbit coupling isn't set up here for magnets. The change that the coupling makes in r²SCAN would leave a gap of 1.78 eV, but what it does to this partly filled shell there needn't hold in HSE06.", "The remaining notes are on the crystal's structure and ground state.", "In its magnetic order, a distortion strains the crystal by up to 0.7% and shifts atoms by up to 0.07 Å, which is averaged out in the structure that is given.", "The ground state's band edges weren't searched for again with spin–orbit coupling, so its gap with that may be too wide."]}, "run_times": {"this_property": ["HSE06 single point with band energies (38 atoms, 18 k-points, bands at 7 k-points, spin-polarised): 21 min on 32 vCPUs (Intel Xeon)."]}}